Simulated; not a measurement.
{"formula": "BiSbTe3", "space_group": "P2/m", "property": "a dopant's or impurity's charge states, levels and formation energy", "of": {"defect": "Fe on Bi's site"}, "series": ["Guests on Bi's site in BiSbTe3 (P2/m)", "Fe on Bi's site in different crystals"], "results": {"r²SCAN+rVV10": {"method": {"name": "r²SCAN+rVV10 supercell at one k-point, searched from several starting structures in PBEsol, corrected for its size, and set against HSE06's band edges, with the energies of the states that are stable or nearly so from a larger supercell of 100 atoms at four k-points", "program": "VASP 6.6.1 for the supercells and the alignment of the band edges, and our DFT code for the host's permittivities, gap in HSE06 and competing phases, with our own scripts for the search, the relaxations and the size correction", "known_error": "As it's run here, against 45 measured levels of 3d metals on a site (19 in Si or Ge), this method was 0.21 eV off on average, or 17% of the gap (101% at worst), and mostly too high, where guessing mid-gap is 24% off. Any that it didn't find in the gap (8) count as at its edge. That missed our pass mark, since it often mistook the change from one guest to another. As it's run here, 30 levels of 3d metals were 0.19 eV from measured ones on average, or 22% of their mean depth, and mostly too high. Any that it didn't find in the gap (1) count as at its edge. For impurities of all sorts it missed our pass mark in Ge, since it lacked over a fifth of the levels and it often mistook the change from one guest to another: 29 levels were 24% of the gap off on average, and mostly too high. The tests of the method as it's run here weren't blind: the calculation, and our rules for which values count, were refined after results on those cases had been seen, though nothing was fitted to them. With earlier builds and no larger supercell, a blind test passed our mark on 28 levels of Ti to Cu, nearly all in tetrahedral semiconductors, whose depths were 0.18 eV from measured ones on average (21% of the mean depth), though both in gaps of over 3.5 eV were 0.8 eV too high. Formation energies were checked only for 8 interstitial 3d metals in Si, and were 0.43 eV (16%) from measured ones on average, and mostly too low.", "formation_energies": "They are VASP's, all shifted by under 0.01 eV, which is our DFT code's difference from it on single points at a charge of −1, each with its own elements. That is because VASP's PAW files here are lighter."}, "values": {"host_band_gap_in_HSE06_eV": 0.6, "stable_charges": [0, -1], "transition_levels": [{"charges": "0/-1", "above_valence_band_eV": 0.17, "below_conduction_band_eV": 0.43}], "formation_energy_with_fermi_level_at_valence_band_top_eV": {"0": 0.68, "-1": 0.85, "-2": 1.65}, "formation_energy_with_fermi_level_in_mid_gap_eV": 0.55, "growth_for_these_energies": {"favours_the_defect": "most", "chemical_potentials_from_elements_at_0_K_eV": {"Fe": -0.1, "Bi": -0.52}, "in_equilibrium_with": ["solid FeTe₂ from the Materials Project", "solid FeTe from the Materials Project", "solid Bi₂Te₃ from the Materials Project"]}, "unpaired_electrons": {"0": 5, "-1": 4}}, "bader_charges": {"method": "Bader's partition of r²SCAN+rVV10's density in our DFT code, on VASP's structures and spins, in units of e. They are usually much smaller than formal charges.", "by_the_cell's_charge": {"0": {"guest": 0.87, "atom_that_it_replaces": 0.77, "nearest_neighbours": [{"element": "Te", "count": 6, "mean_charge": -0.52, "in_the_perfect_crystal": -0.5}]}, "−1": {"guest": 0.78, "atom_that_it_replaces": 0.77, "nearest_neighbours": [{"element": "Te", "count": 6, "mean_charge": -0.55, "in_the_perfect_crystal": -0.5}]}}}, "second_code": {"method": "Our DFT code repeated the stable states in r²SCAN+rVV10 as single points on VASP's structures and spins, with its own PAW files and its own energies of the elements. It then searched each for a lower electronic state, with the spin free and the atoms held. The structures, the band edges, any change in a larger supercell and any hydrogen-like estimate are taken from the first calculation, so those aren't checked.", "levels_above_valence_band": {"(0/−1)": {"VASP_eV": 0.17, "dft_eV": 0.17, "difference_as_percent_of_the_gap": -1.3}}, "formation_energy_from_the_elements_in_mid_gap": {"VASP_eV": 0.98, "dft_eV": 0.97, "difference_as_percent": -0.4}, "search_by_charge": {"0": "It found no state more than 0.05 eV lower.", "−1": "It found no state more than 0.05 eV lower."}}}, "HSE06": {"method": {"name": "HSE06 supercell at one k-point, with the atoms relaxed from where r²SCAN+rVV10 left them after a search in PBEsol, and corrected for its size, with r²SCAN+rVV10's changes of energy in a larger supercell of 100 atoms at four k-points", "program": "Our DFT code, after the semilocal runs in VASP 6.6.1, with our own scripts for the search, the relaxations and the size correction", "known_error": "As it's run here, against 45 measured levels of 3d metals on a site (19 in Si or Ge), this method was 0.18 eV off on average, or 16% of the gap (101% at worst), where guessing mid-gap is 24% off. Any that it didn't find in the gap (7) count as at its edge. That missed our pass mark, since it often mistook the change from one guest to another. As it's run here, 30 levels of 3d metals were 0.18 eV from measured ones on average, or 21% of their mean depth. Any that it didn't find in the gap (5) count as at its edge. For impurities of all sorts it missed our pass mark in Ge, since it lacked over a fifth of the levels and it often mistook the change from one guest to another: 30 levels were 24% of the gap off on average, and mostly too high. The tests of the method as it's run here weren't blind: the calculation, and our rules for which values count, were refined after results on those cases had been seen, though nothing was fitted to them."}, "values": {"host_band_gap_eV": 0.63, "stable_charges": [0, -1], "further_charges_may_be_stable": true, "transition_levels": [{"charges": "0/-1", "above_valence_band_eV": null, "below_conduction_band_eV": null}]}}, "DD-RSH-CAM": {"method": {"name": "DD-RSH-CAM supercell at one k-point, with the atoms relaxed from where r²SCAN+rVV10 left them after a search in PBEsol, and corrected for its size, with r²SCAN+rVV10's changes of energy in a larger supercell of 100 atoms at four k-points", "program": "Our DFT code, after the semilocal runs in VASP 6.6.1, with our own scripts for the search, the relaxations and the size correction", "known_error": "As it's run here, against 42 measured levels of 3d metals on a site (19 in Si or Ge), this method was 0.23 eV off on average, or 19% of the gap (89% at worst), where guessing mid-gap is 24% off. Any that it didn't find in the gap (7) count as at its edge. That missed our pass mark, since it often mistook the change from one guest to another. It gave no value for 3 more. As it's run here, 27 levels of 3d metals were 0.44 eV from measured ones on average, or 51% of their mean depth. We count that as a miss. Any that it didn't find in the gap (7) count as at its edge. It gave no value for 3 more, which may be the harder ones. For impurities of all sorts it missed our pass mark in Ge, since it lacked over a fifth of the levels and it often mistook the change from one guest to another: 30 levels were 23% of the gap off on average, and mostly too high. The tests of the method as it's run here weren't blind: the calculation, and our rules for which values count, were refined after results on those cases had been seen, though nothing was fitted to them."}, "values": {"host_band_gap_eV": 0.47, "stable_charges": [0, -1], "further_charges_may_be_stable": true, "transition_levels": [{"charges": "0/-1", "above_valence_band_eV": null, "below_conduction_band_eV": null}]}}}, "formation_energy_from_the_elements_in_mid_gap": {"about": "The guest comes from its element at 0 K, and any atom that it replaces returns to its own, so no compound limits their chemical potentials. The Fermi level is in the middle of HSE06's gap, and each method has its own lowest charge there. The elements have r²SCAN's structures and magnetic orders in each method, but for weak moments and moves worth under 0.05 eV, and any change that r²SCAN found in a larger supercell is added in each. Unless it's noted otherwise, the r²SCAN and rev-vdW-DF2 values are VASP's, shifted by our DFT code's difference from it on single points in r²SCAN. The HSE06 value comes from the same code and supercells as its levels, with no dispersion forces. The rev-vdW-DF2 value comes from single points in VASP on r²SCAN's structures and spins, at each charge within 0.5 eV of the lowest in r²SCAN. HSE06's and rev-vdW-DF2's formation energies haven't been checked against measurements.", "r²SCAN+rVV10": {"program": "VASP, shifted towards our DFT code", "charge": -1, "energy_eV": 0.97}, "HSE06": {"no_value": "It isn't settled in this method."}, "rev-vdW-DF2": {"program": "VASP, shifted towards our DFT code", "charge": -1, "energy_eV": 1.33}, "agreement": {"on_the_sign": "they agree", "spread_eV": 0.36, "spread_as_percent_of_the_mean_size": 31}}, "explaining_quantities": {"about": "These are for the first supercell, and the charges that came out stable, except those whose energy is only an estimate. Each functional relaxes from the last one's structure, and stops once it's predicted to gain under 8 meV more (16 in r²SCAN, after its first step), so distances may be a few hundredths of an Å off its own minimum, or still the last one's. One k-point can split bonds that should be equal, by as much as 6% for a soft centre in a narrow gap, and so a splitting of that size doesn't show a real distortion. A guest's move off its site may be false too. Orbitals are Kohn–Sham ones at the supercell's one k-point, which misses the band edges, and count from that functional's own valence-band top with no correction for the cell's charge, so they aren't transition levels. The nearest atoms needn't all be bonded.", "host_band_edges_on_r²SCAN+rVV10's_structure_with_the_mean_potentials_aligned": {"r²SCAN+rVV10": {"valence_band_top_eV": 0.0, "conduction_band_bottom_eV": 0.44}, "HSE06": {"valence_band_top_eV": -0.16, "conduction_band_bottom_eV": 0.44}}, "host_static_permittivity_in_r²SCAN_principal_values": [27.1, 157.0, 159.9], "r²SCAN+rVV10": {"moments_and_shares": "within VASP's atomic spheres", "nearest_atoms_of_the_replaced_atom_Å": {"Te": [3.05, 3.06, 3.09, 3.22, 3.22, 3.24]}, "by_charge": {"0": {"nearest_atoms_Å": {"Te": [2.76, 2.79, 2.8, 2.91, 2.92, 3.0]}, "guest_off_its_site_Å": 0.18, "largest_move_of_a_host_atom_Å": 0.39, "the_cell's_moment_μB": 5, "moment_on_the_guest_μB": 3.58, "highest_filled_orbital": {"eV": -0.23, "percent_on_the_guest": 2}, "lowest_empty_orbital": {"eV": 0.13, "percent_on_the_guest": 69}}, "-1": {"nearest_atoms_Å": {"Te": [2.75, 2.79, 2.8, 2.95, 2.95, 3.08]}, "guest_off_its_site_Å": 0.15, "largest_move_of_a_host_atom_Å": 0.37, "the_cell's_moment_μB": 4, "moment_on_the_guest_μB": 3.36, "highest_filled_orbital": {"eV": -0.08, "percent_on_the_guest": 80}, "lowest_empty_orbital": {"eV": 0.67, "percent_on_the_guest": 15}}}}, "HSE06": {"moments_and_shares": "Hirshfeld's and Voronoi's, in our DFT code", "nearest_atoms_of_the_replaced_atom_Å": {"Te": [3.04, 3.06, 3.08, 3.21, 3.21, 3.23]}, "by_charge": {"-1": {"is_settled": false, "nearest_atoms_Å": {"Te": [2.84, 2.84, 2.86, 2.97, 2.99, 3.1]}, "guest_off_its_site_Å": 0.14, "largest_move_of_a_host_atom_Å": 0.31, "the_cell's_moment_μB": 4, "moment_on_the_guest_μB": 3.58, "highest_filled_orbital": {"eV": -0.22, "percent_on_the_guest": 1}, "lowest_empty_orbital": {"eV": 0.96, "percent_on_the_guest": 1}}}}, "DD-RSH-CAM": {"moments_and_shares": "Hirshfeld's and Voronoi's, in our DFT code", "nearest_atoms_of_the_replaced_atom_Å": {"Te": [3.05, 3.06, 3.09, 3.22, 3.22, 3.24]}, "by_charge": {"-1": {"is_settled": false, "nearest_atoms_Å": {"Te": [2.89, 2.9, 2.91, 3.01, 3.03, 3.12]}, "guest_off_its_site_Å": 0.13, "largest_move_of_a_host_atom_Å": 0.26, "the_cell's_moment_μB": 4, "moment_on_the_guest_μB": 3.78, "highest_filled_orbital": {"eV": -0.24, "percent_on_the_guest": 1}, "lowest_empty_orbital": {"eV": 0.78, "percent_on_the_guest": 1}}}}}, "structure": {"host": {"relaxed_in": "r²SCAN+rVV10", "relaxed_by": "our DFT code", "cell": {"a": 7.526, "b": 4.339, "c": 10.692, "beta": 103.61}, "sites": [["Bi", "2m", 0.3967, 0, 0.1951], ["Sb", "2n", 0.1013, 0.5, 0.8084], ["Te", "1a", 0, 0, 0], ["Te", "1e", 0.5, 0.5, 0], ["Te", "2m", 0.2064, 0, 0.646], ["Te", "2n", 0.2771, 0.5, 0.3604]], "starting_structure": "an ordered model of a disordered alloy, made by putting other elements into a structure from the Materials Project or the Crystallography Open Database and relaxing it with the learned potential PET-OMat"}, "defect_in_r²SCAN+rVV10": {"supercell_vectors_Å": [[-7.526, 8.678, 0.004], [5.016, 4.339, 10.388], [2.51, 8.678, -10.393]], "the_16_nearest_atoms_from_the_guest_by_charge_Å": {"0": [["Te", 2.25, -0.01, 1.59], ["Te", -1.2, -1.91, 1.64], ["Te", -1.19, 1.93, 1.65], ["Te", 1.11, -2.02, -1.77], ["Te", 1.13, 2.03, -1.76], ["Te", -2.42, 0.0, -1.78], ["Sb", 3.69, -2.16, 0.11], ["Sb", 3.69, 2.17, 0.12], ["Bi", -0.02, -4.29, 0.17], ["Sb", -3.75, -2.12, 0.12], ["Sb", -3.74, 2.15, 0.11], ["Bi", -0.05, 4.32, 0.16], ["Bi", 2.49, 0.0, -3.9], ["Sb", -1.33, 2.18, -3.87], ["Sb", -1.31, -2.18, -3.88], ["Te", -4.96, 0.0, 1.83]], "-1": [["Te", 2.27, -0.02, 1.55], ["Te", -1.22, -1.92, 1.61], ["Te", -1.21, 1.93, 1.62], ["Te", 1.1, -2.03, -1.83], ["Te", 1.12, 2.03, -1.81], ["Te", -2.45, 0.0, -1.86], ["Sb", 3.67, -2.15, 0.09], ["Sb", 3.67, 2.15, 0.1], ["Bi", -0.03, -4.28, 0.13], ["Bi", -0.08, 4.3, 0.12], ["Sb", -3.75, -2.12, 0.07], ["Sb", -3.74, 2.15, 0.08], ["Bi", 2.46, -0.01, -3.94], ["Sb", -1.35, 2.18, -3.89], ["Sb", -1.32, -2.18, -3.91], ["Te", -4.97, 0.0, 1.78]]}}}, "notes": {"on all the methods": ["Charges from +3 to −3 were calculated, in a supercell of 50 atoms whose images lie 11.5 Å apart. There, at one mean-value k-point, away from Γ, VASP relaxed 85 defect structures with PBEsol, and then, with r²SCAN+rVV10, the best at each charge that the defect held. A relaxation stops, often at its first step in the second functional, once it is predicted to gain under 4 meV more in the first or 8 meV in the second (16 after its first step), and that gain is counted. One that runs out of steps may have up to 50 meV left. The size correction (after Kumagai and Oba) uses a static permittivity of 27 to 160 by axis. Across a direct gap of only 0.47 eV that permittivity may be too large, and so the correction too small. It may also be unconverged. Of the structures in PBEsol, 20 began from random distortions, at charges of 0, −1 and −2. Where PBEsol left other forms near the best there, the lowest few were relaxed in r²SCAN+rVV10 too. That stage found no clearly lower state that is counted.", "Only the nearest neighbours are listed, so longer bonds may be left out.", "Every value leaves out spin–orbit coupling, which in r²SCAN+rVV10 narrows the host's gap by 0.35 eV (78%).", "The host was relaxed with its symmetry kept. On a coarser k-mesh that both codes took, VASP's gap with the supercell's PAW files differs from our DFT code's in HSE06 by −0.069 eV (−11.4%), and in DD-RSH-CAM by −0.055 eV (−11.9%). The conduction-band bottom is set by our DFT code's gap, so depths below it from VASP's cells would change by as much against VASP's own.", "DD-RSH-CAM's share of exact exchange comes from the electronic permittivity in r²SCAN, and wasn't made self-consistent. Fitted to the screening in the random-phase approximation on r²SCAN's bands, its inverse range is 1.17 Å⁻¹.", "Spin–orbit coupling closes the host's gap in r²SCAN, or nearly does, and may invert its bands, so that gap's change may understate how far the edges move.", "The search can still miss a lower structure. In 91 settled defects of a random sample, twelve further random starting structures at each charge that they held lowered the least energy at some Fermi level by over 0.1 eV in 11, in r²SCAN's first supercell. The median of those falls was 0.4 eV (17% of the gap), and the largest 1.9 eV. Counting unstable charges too, 27 of 424 states fell by over 0.1 eV. This record's values include no such further random structures.", "To scale any error here, 0.1 eV is 17% of this crystal's gap in HSE06. The tests and other runs of ours that the methods' notes cite mostly used earlier builds of the programs."], "on r²SCAN+rVV10": ["Aligned by the mean electrostatic potential, HSE06's valence-band top lies 0.16 eV below r²SCAN+rVV10's, and its conduction-band bottom 0.01 eV above r²SCAN+rVV10's, whose gap is 0.44 eV with the supercell's settings. Unless it is said below, a deep level stays put while those edges move, so its depth changes by that edge's shift.", "With r²SCAN+rVV10, VASP also relaxed the states that are stable or nearly so in a larger supercell, of 100 atoms whose images lie 15.1 Å apart, and corrected them likewise. That changed their energies by +0.05 eV at 0, +0.06 eV at −1 and +0.05 eV at −2. In that cell they and the perfect crystal were last relaxed with four k-points in place of one, which by itself changed their energies by up to 0.01 eV, except that a state with a trapped or a widely spread carrier kept one, and takes that change from a state without it. The results include those changes, while the structures and the relaxation that follows a capture are the first cell's. Any other charge takes the change of the nearest one that was repeated. Counting from the valence-band top, the first cell alone gave (0/−1) at 0.17 eV.", "No positive state was found to be stable in the gap (though the crossing (+3/0) lies only 0.38 eV inside the valence band).", "At a charge of −1, with four unpaired electrons and 91% of the atoms' spin on one Fe, it has 6 Te at 2.75 to 3.08 Å, where Bi had 6 Te at 3.06 to 3.23 Å. At a charge of 0, with five unpaired electrons and 81% of the atoms' spin on one Fe, it has 6 Te at 2.76 to 3.00 Å, where Bi had 6 Te at 3.06 to 3.23 Å.", "These energies put the crystal 2 meV per atom above its competing phases of other formulas, which is within the functional's error, so it is taken as level with them, which narrows the chemical potentials' range or fixes them.", "At a charge of 0 the defect can capture an electron from the conduction-band bottom, which frees 0.43 eV. The atoms then move, by 1.4 amu^½ Å in mass-weighted distance, and give 0.11 eV to phonons, so the emission peaks at 0.32 eV. Of that relaxation, 0.04 eV is the correction for the cell's size, mostly for the ions' polarisation beyond it. The motion and its forces are only those within the cell. They relax too little within the cell for the phonons' energy to be told from noise, but by a classical estimate the band is 0.18 eV wide at half its height at 300 K. As it came, that energy is 11 meV, for a Huang–Rhys factor of 9.6, which is only for information. The two states' parabolas cross 0.23 eV up, which is the classical barrier to capture without light. Any error in HSE06's gap passes into these energies. This isn't the light of a transition within Fe's own d or f shells, which wasn't calculated. With so little relaxation the barrier can't be told from noise either. In our tests of an earlier version of this method in GaN, emission peaks were 0.15 to 0.9 eV too low, or 4 to 26% of its gap.", "Where Fe has a partly filled d or f shell, its levels are less sure, since r²SCAN misplaces such a shell.", "With the Fermi level at the valence-band top, the formation energy is 1.81 eV at a charge of +3. By these runs that charge is never stable, and in a larger cell the defect may not keep it.", "At a charge of −2, where it isn't stable, the last carriers may be the band's own, which only so small a cell holds near the defect.", "The chemical potentials rest on energies at 0 K in r²SCAN+rVV10, by our DFT code, of the elements, the host and any competing phases, each relaxed within its symmetry and searched for lower magnetic states in small cells. Those phases were picked from lists of known and predicted crystals by earlier calculations and learned potentials' estimates, so one may have been missed. Unmeasured cells that seem to be only the host with a little of the guest weren't counted."], "on HSE06": ["Our DFT code then relaxed the perfect cell and five of the defect's structures in HSE06, on the same lattice but without dispersion forces. The perfect cell's atoms moved by up to 0.05 Å, which gained 0.05 eV, and the defect's structures were given the same moves beforehand. The valence-band top and the gap of 0.63 eV are HSE06's by our DFT code for the crystal's own cell, whose atoms were relaxed likewise, but on a k-mesh and with its symmetry kept. That widened the gap by 0.03 eV.", "At each structure's end our DFT code searched for a lower electronic state, with the net spin free. The atoms were held in that search, so it can miss a state that is lower only once they have moved. At a charge of 0 it found a state 0.03 eV lower, with a net moment of 5.0 μB, which isn't counted, since a carrier is in a band or a wide orbital there, which gains too much by exchange with itself in so small a cell.", "With r²SCAN+rVV10, VASP also relaxed the states that are stable or nearly so in a larger supercell, of 100 atoms whose images lie 15.1 Å apart, and corrected them likewise. That changed their energies by +0.05 eV at 0, +0.06 eV at −1 and +0.05 eV at −2. In that cell they and the perfect crystal were last relaxed with four k-points in place of one, which by itself changed their energies by up to 0.01 eV, except that a state with a trapped or a widely spread carrier kept one, and takes that change from a state without it. HSE06 wasn't run in that cell, and its energies at those charges are given the same changes. Any other charge takes the change of the nearest one that was repeated.", "As the Fermi level rises through the gap, the defect's charge goes from 0 to −1. (0/−1) isn't settled: at a charge of 0, a further hole may well be held like the one before it, but this method can't show by how much. It isn't known whether the defect can turn positive.", "Counting from the valence-band top, the study from r²SCAN+rVV10's energies, in HSE06's gap of 0.60 eV on r²SCAN's structure, has (0/−1) at 0.17 eV.", "At a charge of −1, with four unpaired electrons and 90% of the atoms' spin on one Fe, it has 6 Te at 2.84 to 3.10 Å, where Bi had 6 Te at 3.06 to 3.22 Å.", "In HSE06 some of the charge is in a band at a charge of +3 and −2, so those are left out.", "The defect's own relaxation in HSE06 gained 0.03 eV at 0 and 0.06 eV at −1.", "Where Fe has a partly filled d or f shell, its levels are less sure, since its starting structures and spins come from semilocal functionals, and a hybrid too can misplace such a shell.", "These further numbers aren't settled. Another state at a charge of 0 isn't counted, since some of the charge is in a band. If it is counted, then by HSE06's own states, at +3, 0, −1 and −2, (0/−1) lies 0.12 eV inside the valence band. The energy of so spread a hole depends on the cell. At its one k-point, the perfect crystal's highest filled level lies 0.21 eV below the valence-band top, and the hole gains up to 0.08 eV by exchange with itself."], "on DD-RSH-CAM": ["Our DFT code then relaxed the perfect cell and five of the defect's structures in DD-RSH-CAM, on the same lattice but without dispersion forces. The perfect cell's atoms moved by up to 0.02 Å, which gained 0.00 eV, and the defect's structures were given the same moves beforehand. The valence-band top and the gap of 0.47 eV are DD-RSH-CAM's by our DFT code for the crystal's own cell, whose atoms were relaxed likewise, but on a k-mesh and with its symmetry kept. That widened the gap by 0.01 eV. DD-RSH-CAM's share of exact exchange falls from 100% at short range to 3% at long range, which is the inverse of the crystal's electronic permittivity, and is half way between at 0.4 Å.", "At each structure's end our DFT code searched for a lower electronic state, with the net spin free. The atoms were held in that search, so it can miss a state that is lower only once they have moved. At a charge of 0 it found a state 0.12 eV lower, with a net moment of 3.0 μB, which isn't counted, since a carrier is in a band or a wide orbital there, which gains too much by exchange with itself in so small a cell.", "With r²SCAN+rVV10, VASP also relaxed the states that are stable or nearly so in a larger supercell, of 100 atoms whose images lie 15.1 Å apart, and corrected them likewise. That changed their energies by +0.05 eV at 0, +0.06 eV at −1 and +0.05 eV at −2. In that cell they and the perfect crystal were last relaxed with four k-points in place of one, which by itself changed their energies by up to 0.01 eV, except that a state with a trapped or a widely spread carrier kept one, and takes that change from a state without it. DD-RSH-CAM wasn't run in that cell, and its energies at those charges are given the same changes. Any other charge takes the change of the nearest one that was repeated.", "As the Fermi level rises through the gap, the defect's charge goes from 0 to −1. (0/−1) isn't settled: at a charge of 0, a further hole may well be held like the one before it, but this method can't show by how much. It isn't known whether the defect can turn positive.", "Counting from the valence-band top, the study from r²SCAN+rVV10's energies, in HSE06's gap of 0.6 eV, has (0/−1) at 0.17 eV. That puts (0/−1) 0.43 eV below HSE06's conduction-band bottom.", "At a charge of −1, with four unpaired electrons and 94% of the atoms' spin on one Fe, it has 6 Te at 2.89 to 3.12 Å, where Bi had 6 Te at 3.06 to 3.23 Å.", "In DD-RSH-CAM some of the charge is in a band at a charge of +3 and −2, so those are left out.", "The defect's own relaxation in DD-RSH-CAM gained 0.03 eV at 0 and 0.11 eV at −1.", "Where Fe has a partly filled d or f shell, its levels are less sure, since its starting structures and spins come from semilocal functionals, and a hybrid too can misplace such a shell.", "These further numbers aren't settled. Another state at a charge of 0 isn't counted, since some of the charge is in a band. If it is counted, then by DD-RSH-CAM's own states, at +3, 0, −1 and −2, (0/−1) lies 0.16 eV inside the valence band. The energy of so spread a hole depends on the cell. At its one k-point, the perfect crystal's highest filled level lies 0.23 eV below the valence-band top, and the hole gains up to 0.06 eV by exchange with itself."]}, "run_times": ["HSE06 single point, with a search for lower states, in our DFT code (50 atoms): 541 s on 8 vCPUs (Intel Xeon).", "HSE06 relaxation, with a search for lower states, in our DFT code, 6 runs (50 atoms): 288 to 7,076 s each on 8 vCPUs (AMD EPYC, Intel Xeon).", "HSE06 band edges of the host in our DFT code, 2 runs (10 atoms): 20 to 28 s each on 16 vCPUs (AMD EPYC).", "HSE06 relaxation of the host's own cell in our DFT code (10 atoms): 47 s on 8 vCPUs (AMD EPYC).", "DD-RSH-CAM single point, with a search for lower states, in our DFT code (50 atoms): 763 s on 8 vCPUs (Intel Xeon).", "DD-RSH-CAM relaxation, with a search for lower states, in our DFT code, 6 runs (50 atoms): 314 to 14,705 s each on 8 vCPUs (AMD EPYC).", "DD-RSH-CAM band edges of the host in our DFT code, 2 runs (10 atoms): 23 to 28 s each on 16 vCPUs (AMD EPYC).", "DD-RSH-CAM relaxation of the host's own cell in our DFT code (10 atoms): 58 s on 8 vCPUs (AMD EPYC).", "HSE06 single point of a reference in our DFT code, 2 runs (1 to 2 atoms): 22 to 43 s each on 8 vCPUs (AMD EPYC).", "r²SCAN+rVV10 single point, with a search for lower states, in our DFT code, 3 runs (50 atoms): 142 to 274 s each on 8 vCPUs (AMD EPYC, Intel Xeon).", "r²SCAN+rVV10 single point of a reference in our DFT code, 2 runs (1 to 2 atoms): 4 s each on 8 vCPUs (AMD EPYC)."]}